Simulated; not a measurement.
{"formula": "YSb2", "space_group": "Cmce", "property": "optical response and colour of a metal", "method": {"name": "r²SCAN+rVV10", "program": "dft", "known_error": "In our tests on 21 metals, its reflectance near 633 nm missed the measured one by 4 percentage points in the median, but by 19 to 28 in copper, TiN and AuAl₂, and in an earlier test by 38 in VN."}, "notes": ["The spectrum is that of independent particles, without local fields or spin–orbit coupling. The free electrons' damping isn't calculated, but taken as 0.1 eV. The transitions between bands are smeared by 0.1 eV, and their lifetimes, which would smooth peaks and dips, are left out.", "A reflectance is a flat surface's at normal incidence, and the colour is that of its mirror reflection in daylight. They and ε are means over polarisations. The film is free-standing and has that mean ε, and the sunlight is AM1.5G. The sphere is far smaller than the wavelength, and a value for a range is a mean over photon energy. The dip is the lowest clear local minimum from 390 to 750 nm, and its place is only rough.", "The lowest plasmon is taken as the first energy at which ε₁ rises through zero with an ε₂ under 2, or under 5 if that zero is sharp. The strongest peak of energy loss can lie far higher. Over 8 eV ε₁ often grazes zero, so the plasmon can be many eV wide, and another zero could have counted. Its energy hasn't been tested against measurement."], "structure": {"cell": {"a": 6.139, "b": 5.996, "c": 17.972}, "sites": [["Y", "8f", 0, 0.1453, 0.1105], ["Sb", "8e", 0.25, 0.3761, 0.25], ["Sb", "8f", 0, 0.1399, 0.4367]], "relaxed_in": "r²SCAN+rVV10", "starting_structure": "a calculated one from the Open Quantum Materials Database"}, "values": {"unscreened_plasma_energy_of_free_electrons_eV": 4.06, "least_unscreened_plasma_energy_over_polarisations_eV": 1.34, "polarisation_of_plasmon_and_onset": "along a", "lowest_plasmon_eV": 15.3, "interband_onset_eV": null, "reflectance_percent": {"450 nm": 43, "550 nm": 44, "633 nm": 48, "650 nm": 49}, "permittivity_at_633_nm": {"ε1": 2.5, "ε2": 13}, "dip_in_reflectance": {"wavelength_nm": 470, "reflectance_percent": 42}, "interband_ε2": {"0.5 eV": 43, "0.75 eV": 26, "1 eV": 23, "1.25 eV": 19, "1.5 eV": 15, "2 eV": 13, "3 eV": 15, "5 eV": 9.4}, "colour_CIELAB": {"L*": 72, "a*": 3, "b*": 2, "C*": 3}, "sunlight_absorbed_by_an_opaque_piece_percent": 45, "daylight_through_a_10_nm_film_percent": 34, "width_of_hyperbolic_range_eV": 0.49, "absorption_of_a_small_sphere_in_water_um2_per_um3": {"400 to 700 nm": 16, "700 to 1350 nm": 5.7}, "mean_interband_ε2_from_800_to_2500_nm": 23}, "ground_state": {"method": "r²SCAN+rVV10", "program": "dft", "energy_above_hull_meV_per_atom": 46, "magnetic_order": "none"}, "notes_on_the_results": {"notes": ["The free electrons' plasma energy is 4.06 eV (5.5 along a, 4.2 along b and 1.3 along c). The plasmon is given for light polarised along a, where the crystal conducts best. That polarisation's ε₁ first rises through zero at 2.00 eV, but with an ε₂ of 9.8 that is too damped to count as a plasmon. The lowest zero that is sharp, or has little loss, is the plasmon at 15.30 eV.", "Up to 8 eV, the mean ε₂ of the transitions between bands has a local peak of 16 at 3.5 eV. For light polarised along a, the ε₂ of the transitions between bands is already over 1 at 0.3 eV, the lowest energy that is looked at, so no onset is given. A clear window, in which it stays under 1 just above the plasmon, is looked for only where the plasmon lies under 5 eV.", "At 633 nm, by axis, ε is −0.49 + 9.7i along a, −4.4 + 12i along b and 13 + 19i along c. Depending on the polarisation, it reflects 43% along a, 54% along b and 47% along c, a contrast of 12 points by the unrounded values.", "The absorption of a small sphere of it in water has no strong, clear peak between 0.5 and 5 eV, but rises to 56 μm² per μm³ by 5 eV. The sphere's plasmon needs ε₁ near −3.5 and a small ε₂.", "From 0.49 eV to 0.98 eV the crystal is hyperbolic: ε₁ is negative for one polarisation and positive for another, and in both larger in size than ε₂. The loss matters least at 0.69 eV, where ε is −49 + 31i along a, −67 + 55i along b and 21 + 13i along c. Its lower end is set by the positive ε₁, and just beyond it ε is 15 + 15i along c. Its upper end is set by the negative ε₁, and just beyond it ε is −29 + 29i along b."]}, "run_times": {"this_property": ["r²SCAN+rVV10 single point with independent-particle optics (12 atoms, 200 k-points, 195 bands, k·p interpolation between the k-points): 3.0 min on 16 vCPUs (Intel Xeon)."]}}